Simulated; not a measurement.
{"formula": "Lu5In3", "space_group": "P6_3/mcm", "property": "relaxed structure and ground state", "method": {"name": "r²SCANh", "program": "dft", "in_general": "The crystal is relaxed with density functional theory in a plane-wave PAW code, using r²SCANh, a hybrid of r²SCAN with a tenth of exact exchange, with spin. DFT starts from a learned potential's guess (PET-MAD or PET-OMat) where that lies near the starting structure, and from the starting structure too where the guess goes far. A few collinear magnetic orders are tried wherever a moment survives, and the relaxation keeps the starting symmetry unless such an order lowers it. All this is at 0 K, for perfectly ordered crystals, without zero-point energy, spin–orbit coupling, a Hubbard U or long-range dispersion forces. Here r²SCAN relaxes each crystal first and searches its magnetic orders. r²SCANh then relaxes it again on a coarser k-mesh, and its energy is corrected to the usual mesh by the change that r²SCAN shows between the two. That leaves an error of about 2 meV per atom in an insulator, and up to 20 in a metal. Where both functionals give a crystal no moments and a gap of over 0.15 eV, and r²SCAN shows that the coarser mesh displaces its structure, that is corrected in the same way."}, "notes": ["r²SCANh began from r²SCAN's result, and ran on a coarser k-mesh. Its energy is corrected to the usual mesh by the change that r²SCAN shows between the two, which in a metal leaves it uncertain by 5 to 20 meV per atom."], "structure": {"cell": {"a": 8.82, "c": 6.4}, "sites": [["Lu", "4d", "1/3", "2/3", 0], ["Lu", "6g", 0.2357, 0, 0.25], ["In", "6g", 0.5981, 0, 0.25]], "relaxed_in": "r²SCANh", "starting_structure": "a calculated one from the Materials Project", "before_relaxation": {"space_group": "P6_3/mcm", "cell": {"a": 8.863, "c": 6.501}, "sites": [["Lu", "4d", "1/3", "2/3", 0], ["Lu", "6g", 0.2491, 0, 0.25], ["In", "6g", 0.6073, 0, 0.25]]}}, "values": {"volume_Å3_per_atom": 26.95, "density_g_per_cm3": 9.39, "formation_energy_eV_per_atom": -0.474, "band_gap_eV": 0.0, "magnetic_order": "none"}, "notes_on_the_results": {"notes": ["Relaxed Lu₅In₃: space group P6_3/mcm, 16 atoms in the primitive cell, 26.95 Å³ per atom, 9.39 g/cm³", "Neighbours: Lu1 has 6 In at 3.13 Å and 8 Lu (2 at 3.20 and 6 at 3.80 Å). Lu2 has 5 In (2 at 3.08, 1 at 3.20 and 2 at 3.52 Å) and 10 Lu (2 at 3.60, 4 at 3.80 and 4 at 3.82 Å). In has 9 Lu at 3.08 to 3.52 Å and 2 In at 3.64 Å.", "Formation energy: −0.474 eV per atom, from hcp Lu (space group P6_3/mmc, ferromagnetic in the lowest state that our search found in r²SCANh, unlike the real metal) and tetragonal In (space group I4/mmm).", "Magnetism: no moments. No lower state with moments came from a search in r²SCAN.", "r²SCAN had relaxed the crystal to 26.83 Å³ per atom.", "Band gap (r²SCANh): none, so it is a metal."]}, "run_times": {"this_calculation": ["r²SCAN single point, 10 runs (16 atoms): from 9 s (36 k-points) to 63 s (288 k-points) on 4 vCPUs, summing to 6.8 min.", "r²SCAN single point, 9 runs (spin-polarised, light settings): from 25 s to 2.0 min (both of those: 16 atoms, 96 k-points) on 16 vCPUs, summing to 11 min.", "r²SCAN relaxation (16 atoms, 150 k-points, 5 steps): 23 s on 16 vCPUs (Intel Xeon).", "r²SCANh relaxation (16 atoms, 36 k-points, 4 steps): 8.4 min on 32 vCPUs (AMD EPYC).", "Together these used 7.9 vCPU-hours."]}}